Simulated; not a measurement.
{"formula": "Bi4In2S9", "space_group": "P-3c1", "property": "point defect", "of": {"defect": "Sn on In's site"}, "method": {"name": "r²SCAN+rVV10 supercell at one k-point, searched from several starting structures in PBEsol, corrected for its size, and set against HSE06's band edges", "program": "VASP 6.6.1, with our DFT code for the band edges and the permittivity, and pydefect 0.10.1 for the correction"}, "notes": ["Charges from +1 to −1 were calculated, in a supercell of 90 atoms whose images lie 11.9 Å apart. There, at one mean-value k-point, away from Γ, VASP relaxed eleven defect structures with PBEsol, and then, with r²SCAN+rVV10, the best at each charge that the defect held. A relaxation stops, often at its first step in the second functional, once it is predicted to gain under 4 meV more in the first or 8 meV in the second, and that gain is counted. One that runs out of steps may have up to 50 meV left. The size correction (after Kumagai and Oba) uses a static permittivity of 36 to 42 by axis.", "Only the nearest neighbours are listed, so longer bonds may be left out.", "The remaining notes are on the crystal's structure and ground state.", "The ground state's band edges weren't searched for again with spin–orbit coupling, so its gap with that may be too wide. The ground state's two gaps alone don't show whether spin–orbit coupling has inverted the bands.", "Without spin–orbit coupling, the gap in r²SCAN+rVV10 of a compound of Pb, Bi or Po can be far wider than the real one, as it is in PbTe and Bi₂Te₃.", "With spin–orbit coupling a gap in r²SCAN+rVV10 is usually too narrow, unless the bands are inverted, so it needn't be nearer the real one than the gap without."], "caution": "Some of these results are doubtful; see the notes after them.", "structure": {"cell": {"a": 6.896, "c": 18.559}, "sites": [["Bi", "4d", "1/3", "2/3", 0.02], ["Bi", "4d", "1/3", "2/3", 0.3137], ["In", "4c", 0, 0, 0.1509], ["S", "6f", 0.2833, 0, 0.25], ["S", "12g", 0.0316, 0.348, 0.9142]], "relaxed_in": "r²SCAN+rVV10", "starting_structure": "a calculated one from the Alexandria database"}, "values": {"host_band_gap_eV": 1.26, "stable_charges": null, "transition_levels": [{"charges": "+1/0", "above_valence_band_eV": null, "below_conduction_band_eV": null}, {"charges": "0/-1", "above_valence_band_eV": null, "below_conduction_band_eV": null}], "formation_energy_with_fermi_level_at_valence_band_top_eV": {"+1": -0.54, "0": null, "-1": 1.15}, "formation_energy_with_fermi_level_in_mid_gap_eV": null, "growth_for_these_energies": {"favours_the_defect": "most", "chemical_potentials_from_elements_at_0_K_eV": {"Sn": -0.52, "In": -1.19}, "in_equilibrium_with": ["the phases into which the crystal would decompose, in its place", "solid Bi₂S₃ from the Materials Project", "solid BiInS₃ (structure by analogy)", "solid Sn₂S₃ from the Materials Project"]}, "unpaired_electrons": {"+1": 0, "0": 1, "-1": 0}}, "ground_state": {"method": "r²SCAN+rVV10", "program": "our DFT code", "energy_above_hull_meV_per_atom": 69, "magnetic_order": "none"}, "notes_on_the_results": {"notes": ["Aligned by the mean electrostatic potential, HSE06's valence-band top lies 0.22 eV below r²SCAN+rVV10's, and its conduction-band bottom 0.08 eV above r²SCAN+rVV10's, whose gap is 0.96 eV with the supercell's settings. These values leave out spin–orbit coupling, which narrows the ground state's gap by 0.34 eV. Unless it is said below, a deep level stays put while those edges move, so its depth changes by that edge's shift.", "At a charge of +1, it has 6 S at 2.54 to 2.63 Å, where In had 6 S at 2.60 to 2.68 Å. At a charge of −1, it has 6 S at 2.76 to 2.83 Å, where In had 6 S at 2.60 to 2.68 Å. At a charge of 0 the defect has the localised electron. 29% of its orbital is on one Sn, with 38% in all on six S nearby. The Sn's 6 bonds to S, of 2.54 to 2.63 Å, lengthen by between 0.08 and 0.11 Å.", "These energies put the crystal 69 meV per atom above its competing phases of other formulas, so it is taken as level with them, which narrows the chemical potentials' range or fixes them.", "The following capture's numbers are only for information, and aren't settled, since the energy of one of its two charges isn't. At a charge of 0 the defect can capture a hole from the valence-band top, which frees 0.84 eV. The atoms then move, by 2.3 amu^½ Å in mass-weighted distance, and give 0.36 eV to phonons, so the emission peaks at 0.47 eV. Of that relaxation, 0.08 eV is the correction for the cell's size, mostly for the ions' polarisation beyond it. The motion and its forces are only those within the cell. By the forces that set off that motion, the phonons' mean energy is 30 meV, and so the Huang–Rhys factor is 12. That makes the band 0.25 eV wide at half its height in the cold, and 0.34 eV at 300 K. The two states' parabolas cross 0.16 eV up, which is the classical barrier to capture without light. Any error in HSE06's gap passes into these energies.", "At a charge of 0 the electron is loosely trapped. In our tests such ones came out up to 1.1 eV deeper than in HSE06, so that charge's energy and levels aren't settled. That charge may be the lowest in mid-gap, so the energy there isn't settled.", "These numbers aren't settled, and are only for information. The charges that came out stable are +1, 0 and −1. With the Fermi level at the valence-band top, the formation energy came out at 0.30 eV at a charge of 0. A localised carrier's energy is from an orbital of the distorted cell without it, and moves with its band edge from r²SCAN to HSE06. Counted from the valence-band top, the runs put the level (+1/0) at 0.84 eV and the level (0/−1) at 0.85 eV. In mid-gap the formation energy came out at 0.09 eV.", "With the Fermi level less than 0.54 eV above the valence-band top, or less than 0.11 eV below the conduction-band bottom, its energy is below zero, so it would form until it had pushed the Fermi level back. No growth is in equilibrium with so unstable a crystal. Its own atoms' chemical potentials are on average 0.07 eV higher than those that are used, and one element's may be many times that, which would shift the formation energies, but not the levels."], "on_the_method": {"known_error": "Twenty donors' levels were 0.15 eV from measured ones on average, but the seven deeper than 0.1 eV were 0.4 off and the worst 1.4; formation energies were 0.5 eV off for Schottky and Frenkel pairs, nearly all in halides, and a like calculation of neutral oxygen vacancies was 0.8 eV off."}}, "run_times": {"this_property": ["Our DFT code, r²SCAN single point (30 atoms, 36 k-points): 43 s on 4 vCPUs (Intel Xeon Platinum 8259CL).", "Our DFT code, r²SCAN single point (30 atoms, 72 k-points): 13 s on 16 vCPUs (AMD EPYC).", "Our DFT code, r²SCAN single point with band energies, 2 runs (30 atoms, 36 k-points): 11 s (bands at 4 k-points) and 26 s (bands at 48 k-points) on 16 vCPUs (AMD EPYC).", "Our DFT code, HSE06 single point (30 atoms, 36 k-points): 3.1 min on 32 vCPUs (AMD EPYC).", "Our DFT code, r²SCAN single point with band energies (30 atoms, 36 k-points, bands at 4 k-points): 18 s on 4 vCPUs (AMD EPYC 9R45).", "Our DFT code, r²SCAN DFPT Γ-point phonons, permittivity and Born charges with their ground state (30 atoms, 36 k-points, further k-points of its own for the field's response): 11 s on one H100 GPU.", "pydefect, finite-size charge corrections, 16 runs: 2 to 5 s each on 4 vCPUs, summing to 45 s.", "Its runs, timed or not, include those on the perfect crystal, and any on an element, but not those behind its hull of competing phases."]}}